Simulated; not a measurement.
{"formula": "SrScPt2", "space_group": "R-3m", "property": "plasma frequency and Fermi velocity", "method": {"name": "r²SCAN", "program": "The DFT code and BoltzTraP2 26.3.1", "known_error": "In our tests on 28 metals, its plasma frequencies missed the measured ones by 13% in the median and were mostly too high, most of all in the magnets Fe and FeSn, at 1.7 and 2.6 times the measured."}, "notes": ["BoltzTraP2 interpolated the bands from 264 irreducible k-points. The sums over the Fermi surface are at 300 K, without spin–orbit coupling. The plasma frequency is Drude's, unscreened. All electrons are taken to have one mean free path λ, which isn't calculated. Correlations that make electrons heavier are left out."], "structure": {"cell": {"a": 4.505, "c": 16.195}, "sites": [["Sr", "3a", 0, 0, 0], ["Sc", "3b", 0, 0, 0.5], ["Pt", "6c", 0, 0, 0.2093]], "relaxed_in": "r²SCAN", "starting_structure": "a calculated one from the Alexandria database"}, "values": {"plasma_frequency_eV": 3.53, "rms_fermi_velocity_1e5_m_per_s": 4.74, "resistivity_times_mean_free_path_1e-16_ohm_m2": 20.2, "lowest_plasma_frequency_eV": 3.39, "highest_plasma_frequency_eV": 3.79, "resistivity_times_mean_free_path_along_best_axis_1e-16_ohm_m2": 17.4, "resistivity_times_mean_free_path_along_worst_axis_1e-16_ohm_m2": 22.0}, "ground_state": {"method": "r²SCAN", "program": "dft", "energy_above_hull_meV_per_atom": 106, "magnetic_order": "none"}, "notes_on_the_results": {"notes": ["The plasma frequency is 3.39 eV in the ab plane and 3.79 along c, with a root mean square of 3.53. On their own k-mesh, these sums have 0.50 states per eV and atom at the Fermi level.", "The resistivity times λ is 22.0 × 10⁻¹⁶ Ω m² in the ab plane and 17.4 along c, with a harmonic mean of 20.2."]}, "run_times": {"this_property": ["r²SCAN single point with band energies, 3 runs (4 atoms, 675 k-points): from 15 s (bands at 80 k-points) to 28 s (bands at 320 k-points) on 4 vCPUs (Intel Xeon), summing to 67 s.", "BoltzTraP2, band interpolation and Boltzmann transport, 2 runs (4 atoms, 4 bands): 3 s (80 irreducible k-points) and 4 s (264 irreducible k-points) on 4 vCPUs (AMD EPYC).", "Together these used 4.9 vCPU-minutes."]}}